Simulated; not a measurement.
{"material": "Ir(111) on ScN(001) (rock salt structure)", "family": "metal films on covalent crystals", "design": {"metal": "Ir(111)", "substrate": "ScN(001)"}, "interface": "Ir(111) on ScN(001) (rock salt structure)", "metal_structure": "fcc", "model": "A clean film on a clean face, at 0 K. It is strained to a common cell with at least six of its atoms to a layer, and never to a smaller one or a multiple of that, even where the two lattices match, so it usually meets the face at many different sites. The work of adhesion is the work to part them, or twice the metal's surface energy if that is less. The contact angle follows from it by the Young–Dupré equation.", "method": "r²SCAN+rVV10 with PAW at 450 eV, in the DFT code. The learned potential PET-MAD searched for the face's reconstruction and the film's placing, and DFT relaxed the lowest that it found, with the ceramic's lower half held and the film's outer layers rigid. There is no dipole correction. Each material's crystal and surface energy, and an insulator's band edges, were calculated once beforehand, and aren't among this design's timed runs.", "check_against_measurements": {"summary": "This method failed its check. The work of adhesion was compared with published wetting, mostly read at second hand. Nearly all is of liquid drops, whose works were divided by 0.78, the median ratio of the liquids' measured tensions to the calculated surface energies. On 27 pairs, changes were 0.65 J/m² off, where 0.45 was allowed and predicting none gives 0.61, and the values were 0.7 J/m² too high on average, perhaps because the measured faces were oxidised. Changes of metal on one crystal were 0.44 off, against 0.70, and changes of crystal 0.92, against 0.36. The angle was not scored, and the height and the barrier are unchecked. Only six of the listed crystals were compared, and no film of Sb, Bi or a compound.", "properties": {}}, "warnings": ["A barrier below about 1 eV may be no barrier at all, since r²SCAN's Fermi level stops near its own conduction edge, which lies up to 0.8 eV below HSE06's."], "caution": "Some of these results are doubtful; see the notes after them.", "work_of_adhesion_J_per_m2": 2.33, "work_to_part_J_per_m2": 2.33, "work_to_part_before_sides_relax_J_per_m2": 3.03, "work_to_part_by_PET_MAD_J_per_m2": 1.68, "given_back_as_sides_relax_J_per_m2": {"film": 0.65, "ceramic": 0.05}, "contact_angle_degrees": 102, "metal_surface_energy_J_per_m2": 2.91, "ceramic_surface_energy_mean_of_both_faces_J_per_m2": 1.58, "first_layer_above_highest_ceramic_atom_angstrom": 2.32, "first_layer_to_nearest_ceramic_atom": {"Ir–Sc": {"least_angstrom": 2.6, "mean_angstrom": 2.75, "film_atoms": 11, "film_atoms_near_the_least": 9, "near_means_within_angstrom": 0.35}, "Ir–N": {"least_angstrom": 2.18, "mean_angstrom": 2.63, "film_atoms": 11, "film_atoms_near_the_least": 6, "near_means_within_angstrom": 0.35}}, "in_the_top_angstrom_of_a_cell_of_the_bare_face": "1 N and 1 Sc", "area_angstrom2": 70.5, "film_principal_strains": [0.0537, -0.0441], "angle_as_laid_between_film_shortest_in_plane_bond_and_face_shortest_repeat_degrees": 12.5, "k_mesh": [6, 2, 1], "electron_barrier_with_HSE06_edges_eV": 0.08, "ceramic_HSE06_gap_on_its_mesh_eV": 0.91, "barrier_range_over_the_middle_atoms_eV": 0.32, "barrier_definition": "The bulk's HSE06 conduction edge, lined up on the electrostatic potential at the slab's middle atoms, less the slab's r²SCAN+rVV10 Fermi level. The range is the span of those atoms' line-ups. That span is between single sites of a thin, relaxed slab, and isn't the mean's error. In 173 test designs the innermost atoms alone moved the mean by at most about 0.25 eV.", "bulk_HSE06_and_r2SCAN_edges_seconds_on_16_CPUs": 4, "crystals": ["ScN is indexed in Fm-3m, with a = 4.489 Å, as DFT relaxed it. It started from the Crystallography Open Database's entry 1539297, which PET-MAD relaxed first."], "structure_relaxed_by_PET_MAD": {"cell_angstrom": [[3.174, 3.174, 0.0], [-9.523, 12.697, 0.0], [0.0, 0.0, 26.673]], "elements": ["Sc", "Sc", "Sc", "Sc", "Sc", "Sc", "Sc", "N", "N", "N", "N", "N", "N", "N", "Sc", "Sc", "Sc", "Sc", "Sc", "Sc", "Sc", "N", "N", "N", "N", "N", "N", "N", "Sc", "Sc", "Sc", "Sc", "Sc", "Sc", "Sc", "N", "N", "N", "N", "N", "N", "N", "Sc", "Sc", "Sc", "Sc", "Sc", "Sc", "Sc", "N", "N", "N", "N", "N", "N", "N", "Ir", "Ir", "Ir", "Ir", "Ir", "Ir", "Ir", "Ir", "Ir", "Ir", "Ir", "Ir", "Ir", "Ir", "Ir", "Ir", "Ir", "Ir", "Ir", "Ir", "Ir", "Ir", "Ir", "Ir", "Ir", "Ir", "Ir", "Ir", "Ir", "Ir", "Ir", "Ir", "Ir", "Ir", "Ir", "Ir", "Ir", "Ir", "Ir", "Ir", "Ir", "Ir", "Ir", "Ir"], "positions_angstrom": [[-4.761, 11.11, 5.506], [-7.936, 11.11, 5.506], [-1.587, 7.936, 5.506], [-4.761, 7.936, 5.506], [1.587, 1.587, 5.506], [1.587, 4.761, 5.506], [-1.587, 4.761, 5.506], [-6.349, 9.523, 5.5], [-6.349, 12.698, 5.5], [-3.174, 6.349, 5.5], [-3.174, 9.523, 5.5], [-0.0, 0.0, 5.5], [-0.0, 3.175, 5.5], [-0.0, 6.349, 5.5], [-6.349, 9.523, 7.69], [-6.349, 12.697, 7.69], [-3.174, 6.349, 7.69], [-3.174, 9.523, 7.69], [0.0, 0.0, 7.69], [0.0, 3.174, 7.69], [0.0, 6.349, 7.69], [-4.762, 11.11, 7.69], [-7.936, 11.11, 7.69], [-1.587, 7.936, 7.69], [-4.762, 7.936, 7.69], [1.587, 1.587, 7.69], [1.587, 4.762, 7.69], [-1.587, 4.762, 7.69], [-4.767, 11.118, 9.966], [-7.942, 11.116, 9.928], [-1.582, 7.931, 9.928], [-4.756, 7.932, 9.965], [1.593, 1.582, 9.918], [1.588, 4.763, 9.913], [-1.592, 4.768, 9.92], [-6.344, 9.52, 9.963], [-6.353, 12.702, 9.917], [-3.172, 6.347, 9.916], [-3.18, 9.53, 9.963], [0.008, -0.008, 9.916], [0.001, 3.176, 9.912], [-0.008, 6.358, 9.917], [-6.394, 9.569, 12.18], [-6.388, 12.731, 12.143], [-3.145, 6.315, 12.141], [-3.131, 9.481, 12.182], [-9.531, 12.702, 12.139], [0.003, 3.173, 12.12], [0.005, 6.343, 12.139], [-4.814, 11.169, 12.187], [-7.958, 11.136, 12.134], [-1.564, 7.916, 12.134], [-4.706, 7.886, 12.188], [1.592, 1.585, 12.138], [1.595, 4.764, 12.02], [-1.59, 4.768, 12.135], [-3.473, 9.845, 14.775], [-1.031, 10.593, 14.367], [-1.474, 7.851, 14.331], [-5.288, 11.678, 14.367], [-2.864, 12.412, 14.777], [-7.654, 14.034, 14.321], [-4.851, 14.405, 14.33], [-6.356, 19.066, 14.781], [-7.002, 16.54, 14.703], [-8.206, 20.932, 14.313], [-8.894, 18.429, 14.718], [-2.33, 10.892, 16.856], [-2.896, 8.274, 16.76], [-0.345, 8.922, 16.618], [-4.45, 13.002, 16.758], [-5.007, 10.395, 16.855], [-6.372, 14.935, 16.703], [-3.804, 15.554, 16.616], [-8.443, 16.979, 16.901], [-5.776, 17.507, 16.814], [-10.488, 19.053, 16.716], [-7.915, 19.648, 16.82], [-1.288, 12.014, 18.96], [-1.865, 9.416, 18.96], [-2.442, 6.819, 18.96], [-3.308, 14.034, 18.96], [-3.885, 11.436, 18.96], [-5.328, 16.054, 18.96], [-5.905, 13.456, 18.96], [-7.348, 18.074, 18.96], [-7.925, 15.476, 18.96], [-9.368, 20.094, 18.96], [-9.945, 17.496, 18.96], [-3.404, 9.897, 21.173], [-0.807, 10.474, 21.173], [-1.384, 7.877, 21.173], [-5.424, 11.917, 21.173], [-2.827, 12.494, 21.173], [-7.444, 13.937, 21.173], [-4.847, 14.514, 21.173], [-6.29, 19.132, 21.173], [-6.867, 16.534, 21.173], [-8.31, 21.152, 21.173], [-8.887, 18.555, 21.173]]}, "structure_relaxed_by_DFT": {"cell_angstrom": [[3.174, 3.174, 0.0], [-9.523, 12.697, 0.0], [0.0, 0.0, 26.673]], "elements": ["Sc", "Sc", "Sc", "Sc", "Sc", "Sc", "Sc", "N", "N", "N", "N", "N", "N", "N", "Sc", "Sc", "Sc", "Sc", "Sc", "Sc", "Sc", "N", "N", "N", "N", "N", "N", "N", "Sc", "Sc", "Sc", "Sc", "Sc", "Sc", "Sc", "N", "N", "N", "N", "N", "N", "N", "Sc", "Sc", "Sc", "Sc", "Sc", "Sc", "Sc", "N", "N", "N", "N", "N", "N", "N", "Ir", "Ir", "Ir", "Ir", "Ir", "Ir", "Ir", "Ir", "Ir", "Ir", "Ir", "Ir", "Ir", "Ir", "Ir", "Ir", "Ir", "Ir", "Ir", "Ir", "Ir", "Ir", "Ir", "Ir", "Ir", "Ir", "Ir", "Ir", "Ir", "Ir", "Ir", "Ir", "Ir", "Ir", "Ir", "Ir", "Ir", "Ir", "Ir", "Ir", "Ir", "Ir", "Ir", "Ir"], "positions_angstrom": [[-4.761, 11.11, 5.506], [-7.936, 11.11, 5.506], [-1.587, 7.936, 5.506], [-4.761, 7.936, 5.506], [1.587, 1.587, 5.506], [1.587, 4.761, 5.506], [-1.587, 4.761, 5.506], [-6.349, 9.523, 5.5], [-6.349, 12.698, 5.5], [-3.174, 6.349, 5.5], [-3.174, 9.523, 5.5], [-0.0, 0.0, 5.5], [-0.0, 3.175, 5.5], [-0.0, 6.349, 5.5], [-6.349, 9.523, 7.69], [-6.349, 12.697, 7.69], [-3.174, 6.349, 7.69], [-3.174, 9.523, 7.69], [0.0, 0.0, 7.69], [0.0, 3.174, 7.69], [0.0, 6.349, 7.69], [-4.762, 11.11, 7.69], [-7.936, 11.11, 7.69], [-1.587, 7.936, 7.69], [-4.762, 7.936, 7.69], [1.587, 1.587, 7.69], [1.587, 4.762, 7.69], [-1.587, 4.762, 7.69], [-4.764, 11.114, 9.959], [-7.94, 11.114, 9.925], [-1.584, 7.932, 9.926], [-4.759, 7.934, 9.959], [1.586, 1.588, 9.923], [1.588, 4.762, 9.923], [-1.586, 4.76, 9.925], [-6.343, 9.518, 9.966], [-6.353, 12.701, 9.923], [-3.171, 6.345, 9.923], [-3.179, 9.529, 9.966], [0.005, -0.004, 9.928], [0.0, 3.175, 9.931], [-0.003, 6.352, 9.93], [-6.386, 9.566, 12.189], [-6.383, 12.722, 12.13], [-3.151, 6.317, 12.13], [-3.132, 9.486, 12.19], [-9.518, 12.692, 12.14], [0.006, 3.176, 12.157], [-0.005, 6.354, 12.144], [-4.827, 11.183, 12.195], [-7.958, 11.131, 12.152], [-1.567, 7.915, 12.152], [-4.692, 7.873, 12.194], [1.607, 1.571, 12.155], [1.596, 4.761, 12.077], [-1.604, 4.783, 12.158], [-3.494, 9.834, 14.744], [-1.019, 10.562, 14.379], [-1.492, 7.838, 14.326], [-5.325, 11.695, 14.389], [-2.88, 12.395, 14.747], [-7.637, 14.003, 14.332], [-4.869, 14.391, 14.324], [-6.368, 19.05, 14.766], [-7.014, 16.543, 14.632], [-8.235, 20.952, 14.336], [-8.883, 18.41, 14.647], [-2.34, 10.859, 16.825], [-2.908, 8.241, 16.711], [-0.363, 8.884, 16.565], [-4.477, 12.985, 16.712], [-5.032, 10.376, 16.826], [-6.404, 14.917, 16.643], [-3.835, 15.531, 16.561], [-8.45, 16.961, 16.864], [-5.797, 17.48, 16.78], [-10.501, 19.014, 16.653], [-7.935, 19.618, 16.786], [-1.297, 11.997, 18.917], [-1.874, 9.4, 18.917], [-2.451, 6.802, 18.917], [-3.317, 14.017, 18.917], [-3.894, 11.42, 18.917], [-5.337, 16.037, 18.917], [-5.914, 13.44, 18.917], [-7.357, 18.057, 18.917], [-7.934, 15.46, 18.917], [-9.377, 20.077, 18.917], [-9.954, 17.48, 18.917], [-3.413, 9.881, 21.13], [-0.816, 10.458, 21.13], [-1.393, 7.86, 21.13], [-5.433, 11.901, 21.13], [-2.836, 12.478, 21.13], [-7.453, 13.921, 21.13], [-4.856, 14.498, 21.13], [-6.299, 19.115, 21.13], [-6.876, 16.518, 21.13], [-8.319, 21.135, 21.13], [-8.896, 18.538, 21.13]]}, "notes_on_the_results": {"warnings": ["With so narrow a gap in HSE06, the slab probably has next to none in r²SCAN, so the barrier means little."]}, "run_times": ["search of a film's placings with PET-MAD (100 atoms): 69 s on 16 vCPUs (AMD EPYC).", "r²SCAN+rVV10 relaxation of a slab, 5 runs (44 to 100 atoms): 39 to 1,037 s each on 16 vCPUs (AMD EPYC, Intel Xeon).", "r²SCAN+rVV10 levels of a slab (100 atoms): 117 s on 16 vCPUs (AMD EPYC)."]}